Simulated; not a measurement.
{"property": "core-level binding energies and their shifts (XPS)", "surface": "α-cristobalite SiO₂(101) with 4.9 single silanols per nm²", "species": "What this step leaves on the surface.", "step": "β-hydride elimination, on α-cristobalite SiO₂(101) with 4.9 single silanols per nm²: first AlMe₂(OiPr) monomer binds at O–H and loses Me as CH₄; and in this step the grafted group's OiPr gives a hydrogen to the central atom and leaves", "equation": "O–AlMe(OiPr)* → O–AlHMe* + Me₂C=O", "notation": "A star marks what is bound to the surface. The atoms before a grafted atom count the surface's hydrogens that its ligands have taken, and it may be bonded to more. Me is methyl and OiPr is isopropoxo.", "molecules": ["AlMe₂(OiPr), isopropoxodimethylaluminium (DMAI)"], "structure_from": "r²SCAN+rVV10 in our DFT code relaxed it, after a search with a learned potential. In that functional the step's energy is +2.59 eV, where a negative one is downhill. That doesn't show that the step occurs, and the product may have lower forms.", "series": ["Core levels after a step on several surfaces: first AlMe₂(OiPr) monomer binds at X–H and loses Me as CH₄; and in this step the grafted group's OiPr gives a hydrogen to the central atom and leaves, changing the surface", "Core levels after a step on α-cristobalite SiO₂(101) with 4.9 single silanols per nm²: first MMe₂(OiPr) binds at O–H and loses Me as CH₄; and in this step the grafted group's OiPr gives a hydrogen to the central atom and leaves, changing the central atom M"], "slab": "The slab was cut from the bulk crystal, with two sheets of tetrahedra. Its lowest layers are held at the bulk's places, and their cut bonds are capped with H. Its top was annealed with the learned potential PET-MAD-S 1.6, and r²SCAN+rVV10 then chose among several forms. Here its cell has 64 O, 32 Si, 19 H, Al and C in all, on 1.63 nm², which makes 0.61 of the added species per nm².", "definition": "A binding energy is the energy that takes one electron out of that atom's core shell, with the other electrons relaxed and the nuclei held, as in the main line of an X-ray photoelectron spectrum (XPS). It counts from the clean face's vacuum level, with the substrate's own lines held where they are on the clean face, as spectra are aligned in practice. A measured spectrum counts from the sample's Fermi level, and so lies several eV lower, so it's the distances between the lines here, the substrate's included, that compare with one. A shift is this line less the other, so that a positive one is a higher binding energy. Its initial-state part is the change in the depth of the shell's Kohn–Sham level without a hole, and its final-state part is the rest, which is negative where the hole is better screened. Satellites, multiplets and vibrations are left out.", "method": "Plane-wave PAW DFT in VASP 6.6.1, in r²SCAN, HSE06 and PBEsol, all on that one structure, with a cutoff of 450 eV, real-space projectors, Gaussian smearing of 0.05 eV, the Γ point, and the Coulomb kernel cut off across the vacuum. The PAW files are O, Si_GW, H, Al_GW and C. Each energy is the difference of two self-consistent total energies, with and without the hole (ΔSCF). The hole is spherical and has no spin, and the rest of the core is frozen. The runs have no spin. The electron leaves the slab. Our own classical correction turns the thin slab, with a hole in every cell, into a thick solid with one hole. It treats the hole as a charge in a layered dielectric (after Komsa and Pasquarello, Phys. Rev. Lett. 110, 095505, 2013), whose permittivity is the slab's own answer to a field in r²SCAN. With a hole the bands' fillings are held, with few or no empty bands, so VASP's warnings of too few bands and of their order are expected. The energy is minimised until a step gains under 3 meV, or for at most 16 steps (twice, if those still gain over 30), in PBEsol from the ground state's orbitals, and then in each other functional from the last one's. That aims at the state which grows out of the ground state, though where the hole pulls an empty level down, electrons can drift into it. Charges are Bader's, from critic2, and count the hole's own. They're only a rough guide to a shift, since a hole makes its atom's basin swell, and the border between two atoms of one element moves easily. So a species' gain of Bader electrons overstates what the hole draws from the slab, most of all where its atom is bonded to the surface. A bond here is a distance within about 0.4 Å of the sum of two covalent radii. For H that is 0.3 Å, so a line's fragment may be named without an H that bridges to the surface.", "scale": "The calculation gives only differences, so each functional is made to match one measured line of each element, which no shift depends on: Al 2p3/2 at 72.7 eV from the Fermi level in aluminium (as given by Preobrajenski et al., 2021), with HSE06 made to match r²SCAN on AlCl3 gas instead; C 1s at 290.84 eV in CH4 gas (as given by Wang and Chong, 2025); O 1s at 539.9 eV in H2O gas (as given by Ozaki et al., 2016); Si 2p3/2 at 107.1 eV in SiH4 gas (our estimate from the 107.3 eV that Ozaki et al., 2016 give for Si 2p, which we take for the doublet's centre). ", "known_errors": "Our lab check was on OH, water and small molecules on oxides, half of them on TiO₂. r²SCAN missed 14 measured shifts between two lines of one element in one sample by 0.30 eV on average, or 11% of their mean size (HSE06 by 0.31 eV and PBEsol by 0.29 eV), and by 1.1 at most, and had the right sign in 14 of the 14 of 0.2 eV or more. It missed 4 distances between lines of unlike elements by 0.34 eV on average, or 0.16% (HSE06 by 0.26 eV and PBEsol by 0.53 eV), and by 0.5 at most. That met our own marks. It had no case like this one, with such a species on this sort of substrate, so these values' errors may be larger. The scale of Al is set in a metallic crystal, and carries over to other materials less well. On such scales r²SCAN's binding energies of gases were off from measurements by -0.1 to +0.1 eV for Sn, -1.2 to -0.3 eV for Ti, -1.1 to -0.3 eV for Cr, +0.3 to +0.4 eV for Fe and +0.2 to +0.9 eV for Co (at most 0.3%), and no other element was tested. A distance between such a line and another element's has that error too, and shifts between like compounds should be surer. On the molecules by which we chose the PAW files, r²SCAN's shifts differed on average from those of all-electron PySCF, whose whole core relaxes, by 0.15 eV for Al (6%; 6 molecules; 0.09 eV in the final-state part alone), 0.05 eV for C (1%; 10 molecules; 0.03 eV in the final-state part alone), 0.03 eV for O (2%; 8 molecules; 0.05 eV in the final-state part alone) and 0.18 eV for Si (7%; 6 molecules; 0.11 eV in the final-state part alone). In tests on a few insulators and semiconductors, a line moved by 0.03 eV on average and 0.16 at most with the holes twice as far apart, at the same coverage (21 holes, in PBEsol); by 0.03 eV on average and 0.10 at most with a thicker slab (9 holes, in PBEsol); by 0.01 eV on average and 0.08 at most with a finer k-mesh (15 holes, in PBEsol); by 0.03 eV on average and 0.13 at most with a cutoff of 600 eV and exact projectors (9 holes, in r²SCAN). Between our thin slabs of one compound, the distance of the substrate's own lines from each other varies by up to about 0.4 eV (0.7 in SrTiO₃). No shift of a surface species from a free molecule was checked against measurements, and such a one also has the error of the face's vacuum level. The lines are for this coverage, and include the field of the species in the other cells. In three PBEsol tests outside metals, a quarter of the coverage moved a line by 0.14 to 0.37 eV, or 14 to 27% of the species' change to the vacuum level. A line also depends on its structure: bonds 0.02 Å shorter moved one molecule's Hf 4f by 0.22 eV.", "substrate": {"about": "Its own lines are of a hole on one atom near the clean slab's middle, which is only 4 Å under its outermost atoms, moved by their initial-state shifts to the mean of that element's atoms there.", "binding_energy_eV": {"Si 2p3/2": {"r²SCAN": 108.64, "HSE06": 108.69, "PBEsol": 108.4}, "O 1s": {"r²SCAN": 537.97, "HSE06": 537.95, "PBEsol": 537.94}}, "electronic_permittivity_in_the_slab's_middle_in_r²SCAN": 2.2, "change_of_the_vacuum_level_from_the_clean_face's_in_r²SCAN_eV": 0.06}, "lines": [{"line": "Al 2p3/2", "atom": "Al1", "which_is": "Al in CH4Al, bonded to H and C, and to 2 O of the surface", "atoms_like_it_with_itself": 1, "bond_lengths_ang": {"H": [1.61], "C": [1.94], "surface O": [1.74, 1.99]}, "height_over_the_clean_face's_outermost_heavy_atom_ang": 0.9, "binding_energy_eV": {"r²SCAN": 79.33, "HSE06": 79.3, "PBEsol": 79.21}, "shifts": [{"from": "free AlMe2(OiPr)'s Al bonded to O and 2 C", "eV": {"r²SCAN": -0.11, "HSE06": -0.13, "PBEsol": -0.16}, "initial-state_part_in_r²SCAN_eV": 0.53, "final-state_part_in_r²SCAN_eV": -0.64}], "in_r²SCAN": {"bader_charge_without_and_with_the_hole_e": [2.36, 2.55], "species'_gain_of_bader_electrons_with_the_hole": 0.26, "correction_for_the_hole's_images_already_included_eV": 2.16}}, {"line": "C 1s", "atom": "C2", "which_is": "C in CH4Al, bonded to 3 H and Al", "atoms_like_it_with_itself": 1, "bond_lengths_ang": {"H": [1.09, 1.09, 1.1], "Al": [1.94]}, "height_over_the_clean_face's_outermost_heavy_atom_ang": 2.3, "binding_energy_eV": {"r²SCAN": 288.92, "HSE06": 288.97, "PBEsol": 289.02}, "shifts": [{"from": "free AlMe2(OiPr)'s C bonded to 3 H and Al", "eV": {"r²SCAN": -0.66, "HSE06": -0.65, "PBEsol": -0.66}, "initial-state_part_in_r²SCAN_eV": -0.16, "final-state_part_in_r²SCAN_eV": -0.5}], "in_r²SCAN": {"bader_charge_without_and_with_the_hole_e": [-0.71, -1.37], "species'_gain_of_bader_electrons_with_the_hole": 0.1, "correction_for_the_hole's_images_already_included_eV": 2.3}}, {"line": "O 1s", "atom": "O3", "which_is": "surface O bonded to H and Si, and to Al of the species", "atoms_like_it_with_itself": 1, "bond_lengths_ang": {"H": [0.97], "Si": [1.69], "species Al": [1.99]}, "height_over_the_clean_face's_outermost_heavy_atom_ang": 0.0, "binding_energy_eV": {"r²SCAN": 540.03, "HSE06": 540.01, "PBEsol": 539.91}, "shifts": [{"from": "the substrate's own line", "eV": {"r²SCAN": 2.05, "HSE06": 2.06, "PBEsol": 1.97}, "initial-state_part_in_r²SCAN_eV": 1.69, "final-state_part_in_r²SCAN_eV": 0.36}], "in_r²SCAN": {"bader_charge_without_and_with_the_hole_e": [-1.57, -0.97], "correction_for_the_hole's_images_already_included_eV": 2.05}}, {"line": "O 1s", "atom": "O4", "which_is": "surface O bonded to Si, and to Al of the species", "atoms_like_it_with_itself": 1, "bond_lengths_ang": {"Si": [1.59], "species Al": [1.74]}, "height_over_the_clean_face's_outermost_heavy_atom_ang": -0.3, "binding_energy_eV": {"r²SCAN": 536.71, "HSE06": 536.65, "PBEsol": 536.72}, "shifts": [{"from": "the substrate's own line", "eV": {"r²SCAN": -1.27, "HSE06": -1.3, "PBEsol": -1.22}, "initial-state_part_in_r²SCAN_eV": -1.17, "final-state_part_in_r²SCAN_eV": -0.1}], "in_r²SCAN": {"bader_charge_without_and_with_the_hole_e": [-1.63, -0.9], "correction_for_the_hole's_images_already_included_eV": 2.03}}], "agreement_of_the_functionals": {"shifts_whose_sign_they_agree_on": 4, "shifts_whose_sign_they_disagree_on": 0, "their_mean_span": "0.06 eV, or 6% of the shifts' mean size"}, "clean_face's_top_atoms'_binding_energies_in_r²SCAN_eV": ["O bonded to H and Si, 0.3 Å deep: 538.52", "O bonded to 2 Si, 1.3 Å deep: 538.13", "O bonded to 2 Si, 1.9 Å deep: 538.04", "O bonded to 2 Si, 2.9 Å deep: 537.98"], "structure": {"about": "In Å, with z along the outward normal. The atoms with lines are numbered, and the rest of the species and the slab's nearest atoms follow.", "cell_ang": [[12.857, 0.0, 0.0], [-2.052, 12.692, 0.0], [0.0, 0.0, 22.0]], "atoms": ["Al1 0.00 0.00 0.00", "C2 0.29 -1.31 1.40", "O3 1.76 -0.13 -0.91", "O4 -1.20 -0.40 -1.19", "H 0.53 -2.30 0.99", "H -0.60 -1.44 2.02", "H 1.10 -1.04 2.08", "H -0.07 1.58 0.30", "H 2.16 -1.00 -0.74", "Si -1.55 -1.01 -2.61", "H -1.20 2.54 -0.38", "Si 2.20 0.63 -2.35", "O 0.89 1.49 -2.66", "O -1.86 3.12 -0.81", "O -1.10 0.05 -3.77", "O 2.44 -0.54 -3.42", "O -0.73 -2.39 -2.84", "O -3.11 -1.42 -2.85", "O 3.49 1.57 -2.18", "O 2.38 -3.45 -1.20", "Si -0.32 1.46 -3.76", "H 3.27 -3.54 -0.83"]}, "run_times": ["the ground state of a slab in VASP, in PBEsol and then r²SCAN and then HSE06, with its answer to a field (117 atoms): 994 s on 16 vCPUs (Intel Xeon).", "a core hole of a slab in VASP, in PBEsol and then r²SCAN and then HSE06, 4 runs (117 atoms): 478 to 963 s each on 16 vCPUs (AMD EPYC, Intel Xeon)."]}